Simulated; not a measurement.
{"formula": "Hg2As3Cl", "space_group": "C2/c", "property": "electric field gradients and quadrupole couplings", "method": {"name": "r²SCAN+rVV10", "program": "dft", "known_error": "These runs use's own PAW data, which differ from the ground state's."}, "notes": ["The gradients are for atoms at rest. Vzz is the tensor's principal value of largest size. A coupling is the size of eQVzz/h, for the isotope's tabulated quadrupole moment Q (Stone, IAEA, INDC(NDS)-0833, 2021). A site's number counts its element's sites in the structure's order.", "Spin–orbit coupling is left out, which can move the gradients at and beside Hg. In our tests it moved some heavy elements' by next to nothing, and Bi's in Bi₂Se₃ by over half.", "We haven't compared a gradient at Hg with measurement, so the known error doesn't cover it.", "The remaining notes are on the crystal's structure and ground state.", "The gap in r²SCAN+rVV10 is typically 20 to 30% too narrow, by our tests."], "caution": "Some of these results are doubtful; see the notes after them.", "structure": {"cell": {"a": 7.971, "b": 9.221, "c": 8.193, "beta": 100.2}, "sites": [["Hg", "8f", 0.2203, 0.1325, 0.1513], ["As", "4e", 0, 0.2954, 0.25], ["As", "8f", 0.1322, 0.4381, 0.4879], ["Cl", "4e", 0, 0.862, 0.25]], "relaxed_in": "r²SCAN+rVV10", "starting_structure": "a calculated one, made by putting other elements into a structure from the Materials Project or the Crystallography Open Database and relaxing it with the learned potential PET-OMat"}, "values": {"sites": {"Hg": {"Vzz_1e21_V_per_m2": -58.2, "asymmetry": 0.11, "Vzz_axis": "towards a neighbouring As", "isotope": "201Hg", "quadrupole_coupling_size_MHz": 545, "highest_NQR_line_MHz": 273}, "As1": {"Vzz_1e21_V_per_m2": 11.7, "asymmetry": 0.91, "isotope": "75As", "quadrupole_coupling_size_MHz": 88.1, "highest_NQR_line_MHz": 49.8}, "As2": {"Vzz_1e21_V_per_m2": -14.0, "asymmetry": 0.71, "isotope": "75As", "quadrupole_coupling_size_MHz": 106, "highest_NQR_line_MHz": 57.1}, "Cl": {"Vzz_1e21_V_per_m2": -2.31, "asymmetry": 0.24, "isotope": "35Cl", "quadrupole_coupling_size_MHz": 4.56, "highest_NQR_line_MHz": 2.3}}}, "ground_state": {"method": "r²SCAN+rVV10", "program": "dft", "energy_above_hull_meV_per_atom": 0, "magnetic_order": "none"}, "notes_on_the_results": {"notes": ["Among the atoms of Hg, Vzz lies along 2 different directions.", "Where the asymmetry is near 1, Vzz's sign and axis say little."]}, "run_times": {"this_property": ["r²SCAN+rVV10 single point with electric field gradients (12 atoms, 147 k-points): 45 s on 4 vCPUs (Intel Xeon)."]}}